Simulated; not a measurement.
{"formula": "Rb2BaMnI6", "space_group": "R-3", "property": "relaxed structure and formation energy", "method": {"name": "r²SCAN+U+rVV10 (U = 1.7 eV on Mn)", "program": "our DFT code", "known_error": "On oxides and halides with a U in our tests, it missed measured formation enthalpies by 0.03 eV per atom and volumes by 2% on average. Its competing phases and elements may have used any of our builds. Put on one zero, their energies agreed within 0.13 meV per atom in nine of ten, but about one magnetic run in fifty ended in another state."}, "notes": ["A learned potential took the relaxation's first steps, and DFT finished it. No distortion of lower symmetry was looked for, except any that an order of spins or orbitals brings, so the crystal may be unstable against one.", "The values with spin–orbit coupling rest on a further run, with no atom moved and the spins started along c. All the others leave it out. In our tests on six compounds, our DFT code and VASP differed by 0.01 eV per atom on average in the coupling's effect on the formation energy.", "The hull is built from a list of measured and predicted phases of these elements, in the same method. Most of those were relaxed by a learned potential and then loosely by DFT, which in a few left the potential's cell as it was.", "The energies of the metals with a U, and of O₂, F₂ and Cl₂, each have a shift that is fitted to measured formation enthalpies.", "The formation energy is relative to bcc Rb, bcc Ba, Mn's fitted energy and solid I₂.", "Our list of phases has no other structure of this formula, so none was compared.", "Its gap is called direct or indirect in the zone of the magnetic cell, which is twice as large as the crystal's primitive cell and folds its bands.", "In our tests on five chlorides and bromides, the gap in r²SCAN with a U was up to 1.5 eV too narrow.", "With spin–orbit coupling a gap in r²SCAN+U+rVV10 is usually too narrow, so it needn't be nearer the real one than the gap without.", "r²SCAN+U+rVV10 can choose the wrong magnetic order, or give one to a crystal that really has none."], "caution": "Some of these results are doubtful; see the notes after them.", "structure": {"cell": {"a": 8.786, "c": 20.278}, "sites": [["Rb", "6c", 0, 0, 0.2714], ["Ba", "3a", 0, 0, 0], ["Mn", "3b", 0, 0, 0.5], ["I", "18f", 0.0347, 0.426, 0.2479]], "relaxed_in": "r²SCAN+U+rVV10 (U = 1.7 eV on Mn)", "before_relaxation": {"source": "a calculated one from the Alexandria database", "space_group": "R-3", "cell": {"a": 8.862, "c": 20.915}, "sites": [["Rb", "6c", 0, 0, 0.2761], ["Ba", "3a", 0, 0, 0], ["Mn", "3b", 0, 0, 0.5], ["I", "18f", 0.0357, 0.4302, 0.2464]]}}, "values": {"formation_energy_eV_per_atom": -1.509, "energy_above_hull_meV_per_atom": 66, "band_gap_eV": 3.81, "gap_is_direct": false, "least_direct_gap_eV": 3.85, "density_g_per_cm3": 4.13, "volume_Å3_per_atom": 45.19, "magnetic_order": "antiferromagnetic", "kind_of_order_is_decided_in_this_method": true, "net_moment_μB_per_formula_unit": 0.0, "formation_energy_with_spin_orbit_eV_per_atom": -1.494, "band_gap_with_spin_orbit_eV": 3.62, "dimensions_of_bonding": 3, "is_polar": false, "nearest_neighbours_Å": {"Mn–I": 2.92, "Ba–I": 3.39, "Rb–I": 3.63}, "neighbours": {"Rb": "6 I (3 at 3.63 and 3 at 3.84 Å)", "Ba": "6 I at 3.39 Å [BaI₆ octahedron, angles 84 to 96°]", "Mn": "6 I at 2.92 Å [MnI₆ octahedron]", "I": "1 Mn at 2.92 Å, 1 Ba at 3.39 Å and 2 Rb at 3.63 and 3.84 Å"}, "lowest_mixture_of_other_formulas": [{"formula": "Rb2MnI4", "space_group": "P2_1", "share_of_atoms": 0.525, "formation_energy_eV_per_atom": -1.347, "structure_is_by_analogy": true}, {"formula": "RbBa2I5", "space_group": "P2_1/c", "share_of_atoms": 0.4, "formation_energy_eV_per_atom": -2.012, "structure_is_from": "the Materials Project"}, {"formula": "MnI2", "space_group": "P-3m1", "share_of_atoms": 0.075, "formation_energy_eV_per_atom": -0.848, "structure_is_from": "the Materials Project"}], "energy_above_that_mixture_meV_per_atom": 66}, "notes_on_the_results": {"notes": ["Through its 6 I, Ba shares corners with 6 Mn. Through its 6 I, Mn shares corners with 6 Ba. That count leaves out Rb.", "The spins lie 8.5 Å or more apart and hardly couple, so they would be paramagnetic at all but the lowest temperatures.", "Occupations of the d shells' natural orbitals, out of 1 for each spin, with U = 1.7 eV on Mn: Mn, majority 1.00 × 5 and minority 0.10 × 2, 0.02 × 3.", "Its band edges weren't searched for again with spin–orbit coupling, so its gap with that may be too wide."]}, "run_times": {"relaxation_and_ground_state": ["The learned potential PET-OMat, first guess at the structure, which DFT may not use (10 atoms): 8 s on 4 vCPUs (AMD EPYC).", "Our DFT code, r²SCAN+U+rVV10 single point, 3 runs (10 atoms, spin-polarised): from 16 s (16 k-points, light settings) to 21 s (32 k-points, light settings) on 4 vCPUs (Intel Xeon), summing to 58 s.", "Our DFT code, r²SCAN+U+rVV10 single point, 3 runs (20 atoms, spin-polarised, light settings): from 10 s to 17 s (both of those: 16 k-points) on 16 vCPUs (Intel Xeon), summing to 37 s.", "Our DFT code, r²SCAN+U+rVV10 relaxation, 3 runs (spin-polarised): from 10 s (10 atoms, 3×3×3 k-mesh, 5 steps) to 29 s (20 atoms, 49 k-points, 2 steps) on 16 vCPUs (Intel Xeon), summing to 61 s.", "Our DFT code, r²SCAN+U+rVV10 single point with band energies, 4 runs (20 atoms, spin-polarised): from 22 s (16 k-points, bands at 8 k-points) to 76 s (49 k-points, bands at 36 k-points) on 16 vCPUs (Intel Xeon), summing to 3.1 min.", "Our DFT code, r²SCAN+U+rVV10+SOC single point with band energies (20 atoms, 16 k-points, bands at 8 k-points): 74 s on 16 vCPUs (Intel Xeon).", "Together these used 1.7 vCPU-hours."]}}